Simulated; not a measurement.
{"formula": "RbPdF4", "space_group": "C2/c", "property": "altermagnetism and spin splitting", "method": {"name": "r²SCAN", "program": "dft", "known_error": "Its classing of a given order agreed with a second analysis for all 137 antiferromagnets in our tests, so it is as sure as the calculated order and structure."}, "notes": ["In the calculated order, spins are opposed in all of the Pd–Pd pairs at 3.89 Å and in none at 5.38 Å. The real crystal's pattern can be another.", "The remaining notes are on the crystal's structure and ground state.", "r²SCAN can choose the wrong magnetic order, or give one to a crystal that really has none."], "caution": "Some of these results are doubtful; see the notes after them.", "values": {"is_altermagnet": false, "largest_spin_moment_within_a_sphere_μB": 0.52, "best_other_order_less_best_altermagnet_meV_per_magnetic_atom": -0.2}, "structure": {"cell": {"a": 13.933, "b": 5.624, "c": 5.376, "beta": 114.53}, "sites": [["Rb", "4e", 0, 0.2362, 0.25], ["Pd", "4c", 0.25, 0.25, 0], ["F", "8f", 0.1019, 0.3204, 0.8775], ["F", "8f", 0.2116, 0.0775, 0.6467]], "relaxed_in": "r²SCAN", "starting_structure": "a calculated one from the Alexandria database"}, "ground_state": {"method": "r²SCAN", "program": "dft", "energy_above_hull_meV_per_atom": 35, "magnetic_order": "antiferromagnetic"}, "notes_on_the_results": {"notes": ["It isn't an altermagnet, since a translation takes one spin's atoms to the other's, which makes the two spins' bands the same at every k-point. Of the orders that were searched, the best altermagnet lies within 1 meV per Pd of it, which is too close to rank.", "The remaining notes are on the crystal's structure and ground state.", "Without a U, the gap in r²SCAN of a compound with moments on an open d shell can be several times too narrow."]}}